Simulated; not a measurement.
{"formula": "BaCaZr2O6", "space_group": "Cmmm", "property": "electric field gradients and quadrupole couplings", "method": {"name": "r²SCAN", "program": "dft", "known_error": "In our tests on 74 crystals, 83 quadrupole couplings of various elements lay typically 10% from the measured ones, and within 25% four times in five, though small ones can be far off."}, "notes": ["The gradients are for atoms at rest. Vzz is the tensor's principal value of largest size. A coupling is the size of eQVzz/h, for the isotope's tabulated quadrupole moment Q (Stone, IAEA, INDC(NDS)-0833, 2021). A site's number counts its element's sites in the structure's order.", "The remaining notes are on the crystal's structure and ground state.", "The gap in r²SCAN is typically 20 to 30% too narrow, by our tests."], "caution": "Some of these results are doubtful; see the notes after them.", "values": {"sites": {"Ba": {"Vzz_1e21_V_per_m2": 15.3, "asymmetry": 0.06, "isotope": "137Ba", "quadrupole_coupling_size_MHz": 87.5, "highest_NQR_line_MHz": 43.8}, "Ca": {"Vzz_1e21_V_per_m2": 3.24, "asymmetry": 0.65, "isotope": "43Ca", "quadrupole_coupling_size_MHz": 3.2, "highest_NQR_line_MHz": 0.655}, "Zr": {"Vzz_1e21_V_per_m2": 3.76, "asymmetry": 0.86, "isotope": "91Zr", "quadrupole_coupling_size_MHz": 16.0, "highest_NQR_line_MHz": 4.33}, "O1": {"Vzz_1e21_V_per_m2": 2.0, "asymmetry": 0.77, "Vzz_axis": "at 90° to its shortest bond (to Zr)", "isotope": "17O", "quadrupole_coupling_size_MHz": 1.24, "highest_NQR_line_MHz": 0.34}, "O2": {"Vzz_1e21_V_per_m2": 1.35, "asymmetry": 0.79, "Vzz_axis": "along c", "isotope": "17O", "quadrupole_coupling_size_MHz": 0.836, "highest_NQR_line_MHz": 0.229}, "O3": {"Vzz_1e21_V_per_m2": -0.82, "asymmetry": 0.33, "Vzz_axis": "along a (towards a neighbouring Zr)", "isotope": "17O", "quadrupole_coupling_size_MHz": 0.506, "highest_NQR_line_MHz": 0.149}}}, "structure": {"cell": {"a": 8.157, "b": 8.289, "c": 4.185}, "sites": [["Ba", "2a", 0, 0, 0], ["Ca", "2b", 0.5, 0, 0], ["Zr", "4f", 0.25, 0.25, 0.5], ["O", "4e", 0.25, 0.25, 0], ["O", "4h", 0.3061, 0, 0.5], ["O", "4j", 0, 0.2041, 0.5]], "relaxed_in": "r²SCAN", "starting_structure": "a calculated one from the Materials Project"}, "ground_state": {"method": "r²SCAN", "program": "dft", "energy_above_hull_meV_per_atom": 80, "magnetic_order": "none"}, "notes_on_the_results": {"notes": ["By Löwdin's projections, O1's p orbital along the axis of Vzz holds 1.67 electrons, and the two across it 1.67 each on average; O2's p orbital along the axis of Vzz holds 1.68 electrons, and the two across it 1.68 each on average; O3's p orbital along the axis of Vzz holds 1.66 electrons, and the two across it 1.67 each on average. These counts move charge from anions to cations, so they compare only between sites with like neighbours, and to about 0.03 electron. In our tests an imbalance of under 0.2 electron followed the gradient poorly.", "Where the asymmetry is near 1, Vzz's sign and axis say little.", "The remaining notes are on the crystal's structure and ground state.", "Another structure of this formula, one from the Materials Project in space group Imm2, lies 35 meV per atom below the crystal."]}, "run_times": {"this_property": ["r²SCAN single point with electric field gradients (10 atoms, 300 k-points): 19 s on 4 vCPUs (Intel Xeon).", "r²SCAN single point (10 atoms, 300 k-points): 24 s on 4 vCPUs (Intel Xeon).", "Together these used 2.9 vCPU-minutes."]}}